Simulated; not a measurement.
{"formula": "Tl2S", "space_group": "R3", "property": "relaxed structure and ground state", "method": {"name": "PBEsol", "program": "VASP 6.6.1", "in_general": "The crystal is relaxed with density functional theory in VASP, a plane-wave PAW code, using PBEsol, a GGA functional, with spin. DFT starts from a learned potential's guess (PET-MAD or PET-OMat) where that lies near the starting structure, and from the starting structure too where the guess goes far. A few collinear magnetic orders are tried wherever a moment survives, and the relaxation keeps the starting symmetry unless such an order lowers it. All this is at 0 K, for perfectly ordered crystals, without zero-point energy, spin–orbit coupling, a Hubbard U or long-range dispersion forces. VASP gives the energies, forces and stresses, and our own optimiser moves the atoms and the cell, with the stress corrected for the finite cutoff.", "caveats": ["Spin–orbit coupling, which is left out, may narrow or close this gap. In our tests on 202 insulators with thallium, pooled over methods from PBE and r²SCAN to hybrids and G₀W₀, it took 0.15 eV off the gap in the median, and up to 1.0."]}, "values": {"volume_Å3_per_atom": 28.27, "density_g_per_cm3": 8.63, "formation_energy_eV_per_atom": -0.306, "band_gap_eV": 0.81, "least_direct_gap_eV": 0.95, "magnetic_order": "none"}, "structure": {"cell": {"a": 12.138, "c": 17.95}, "sites": [["Tl", "9b", 0.0761, 0.8757, 0], ["Tl", "9b", 0.0908, 0.5576, 0.9788], ["Tl", "9b", 0.0928, 0.5665, 0.3101], ["Tl", "9b", 0.1996, 0.423, 0.8491], ["Tl", "9b", 0.2022, 0.0774, 0.8281], ["Tl", "9b", 0.2029, 0.0823, 0.4936], ["S", "3a", 0, 0, 0.1146], ["S", "3a", 0, 0, 0.3811], ["S", "3a", 0, 0, 0.7157], ["S", "9b", 0.0017, 0.6585, 0.1007], ["S", "9b", 0.009, 0.3424, 0.7262]], "relaxed_in": "PBEsol", "starting_structure": "a measured one from the Crystallography Open Database", "before_relaxation": {"space_group": "R3", "cell": {"a": 12.15, "c": 18.19}, "sites": [["Tl", "9b", 0.0773, 0.8743, 0], ["Tl", "9b", 0.0935, 0.562, 0.9812], ["Tl", "9b", 0.0948, 0.5679, 0.3122], ["Tl", "9b", 0.1986, 0.426, 0.8494], ["Tl", "9b", 0.2045, 0.0791, 0.8298], ["Tl", "9b", 0.2066, 0.0821, 0.496], ["S", "3a", 0, 0, 0.1146], ["S", "3a", 0, 0, 0.3859], ["S", "3a", 0, 0, 0.7187], ["S", "9b", 0.0025, 0.663, 0.105], ["S", "9b", 0.0099, 0.3425, 0.7248]]}}, "measured": ["Measured at an unlisted temperature: a = 12.150 Å and c = 18.190 Å (Giester et al., Journal of Solid State Chemistry, 2002; COD 9012277). The relaxed volume is 1.5% smaller. In the measured cell, the relaxed fractional coordinates put every atom within 0.07 Å of its measured place."], "notes_on_the_results": {"notes": ["Relaxed Tl₂S: space group R3, 27 atoms in the primitive cell, 28.27 Å³ per atom, 8.63 g/cm³", "Neighbours: Tl1 has 3 S (1 at 2.82, 1 at 2.94 and 1 at 2.96 Å) and 6 Tl at 3.51 to 3.76 Å. Tl2 and Tl4 have 3 S at 2.84 to 2.99 Å and 4 Tl at 3.46 to 3.61 Å. Tl3 has 3 S (1 at 2.85, 1 at 2.87 and 1 at 3.03 Å) and 5 Tl at 3.51 to 3.60 Å. Tl5 has 3 S (1 at 2.83 and 2 at 2.94 Å) and 2 Tl at 3.52 and 3.60 Å [TlS₃, with angles of 89 and 91°]. Tl6 has 3 S (1 at 2.83, 1 at 2.90 and 1 at 2.95 Å) and 3 Tl (1 at 3.57 and 2 at 3.60 Å). S1, S2, S3, S4 and S5 have 6 Tl at 2.82 to 3.03 Å [STl₆ octahedron, angles 72 to 109°].", "The strongest bonds, judged by their lengths, form layers, and the shortest contact between those is Tl–Tl at 3.46 Å.", "DFT ends in this structure both from the starting structure and from a learned potential's guess.", "Formation energy: −0.306 eV per atom, from hcp Tl (space group P6_3/mmc) and orthorhombic S₈ (space group Fddd).", "Magnetism: no moments survive from a start with parallel spins.", "Band gap (PBEsol): 0.81 eV, indirect, from Γ to a point near k = (0.11, 0.27, 0.83). The least direct gap is 0.95 eV, at a point near k = (0.15, 0.17, 0.35). Spin–orbit coupling, which is left out, may narrow or close this gap. In our tests on 202 insulators with thallium, pooled over methods from PBE and r²SCAN to hybrids and G₀W₀, it took 0.15 eV off the gap in the median, and up to 1.0. Here k is in the reciprocal axes of the conventional cell."]}, "run_times": {"this_calculation": ["The learned potential PET-MAD, first guess at the structure, which DFT may not use (27 atoms): 13 s on 4 vCPUs (AMD EPYC).", "VASP, PBEsol single point, 2 runs (27 atoms, 9 k-points, spin-polarised, light settings): 83 s to 1.8 min each on 32 vCPUs (AMD EPYC).", "The learned potential PET-OMat, finite-difference Hessian to precondition DFT's relaxation, 4 runs (27 atoms): 12 to 20 s each on 4 vCPUs (AMD EPYC), summing to 64 s.", "VASP, PBEsol relaxation, 4 runs (27 atoms): from 3.7 min (9 k-points, 4 steps) to 21 min (3×3×3 k-mesh, 11 steps) on 32 vCPUs, summing to 38 min.", "VASP, PBEsol single point with band energies (27 atoms, 32 k-points, bands at 176 k-points): 22 min on 32 vCPUs (Intel Xeon).", "Together these used 34 vCPU-hours."]}}